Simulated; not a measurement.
{"stack_from_the_bottom_up": "Cu(111) | 2 atomic planes of Ti(0001) | Cu(111)", "subject": "The electrical resistance and the adhesion of a thin crystalline layer between two conductors, as at the floor of a via in a chip's wiring.", "series": ["Conductors on both sides of 2 atomic planes of Ti(0001) (what changes is the conductor, and with it the match of the lattices)", "Films of Ti(0001) between two crystals of Cu(111) (what changes is the film's thickness)"], "method": {"structure": "Plane-wave PAW r²SCAN in our DFT code, at 0 K, with a smooth cutoff centred on 450 eV and no spin–orbit coupling. The slab has 46 atoms and 22 Å², with vacuum beyond it and a dipole correction. Its crystals share one plane lattice, at which each bulk was relaxed along the normal. Each lead's outer planes keep that bulk's spacing, and the upper ones move as one block. The rest was relaxed with 36 k-points in the plane and 0.2 eV of Gaussian smearing, without spin.", "search": "The learned potentials PET-MAD-XS and PET-MAD proposed forms, in 810 relaxations and short anneals. Those varied each crystal's translation and twin, and the number of each lead's atoms at its face (by whole formula units), which come from or go to its bulk. The first, independent searches ended 0.00 and 0.02 J/m² over PET-MAD's lowest, and others went on from their forms, so a lower one may well exist. r²SCAN relaxed 7 forms, and the lowest that kept both leads' crystals whole is given, whose start PET-MAD had put 0.02 J/m² over its own. The faces, their terminations and orientation, and the repeat were chosen, and not searched. The interfaces were kept sharp, so mixing and reaction weren't tried.", "resistance": "Landauer transmission at zero bias between two semi-infinite perfect crystals, from plane-wave PAW DFT in our DFT code, in r²SCAN, PBEsol and LAK (the meta-GGA of Lebeda, Aschebrock and Kümmel), all on one structure. The junction's potential comes from a slab of 86 atoms, with about 15 Å or more of each crystal, k-points that span 38 Å or more, a Gaussian smearing of 0.1 eV and no search for lower electronic states. Each crystal's potential comes from a bulk run of its own. The plane waves fade out smoothly around 450 eV in r²SCAN, 360 eV in PBEsol and 570 eV in LAK. The conductance per area, G, is averaged over the electrons' energies at 300 K, with the atoms at rest, and is summed over 244 inequivalent k-points in r²SCAN, on a fixed mesh of 22×22. With G₁ and G₂ the perfect crystals' ballistic conductances, the specific resistance is 1/G − (1/G₁ + 1/G₂)/2, a formula that takes the arriving electrons' directions to be randomised. 1 fΩ m² is 10⁻¹⁵ Ω m².", "adhesion": "The work of adhesion parts two materials. A bare lead is left with a perfect, pure face, for which any atoms come from or go to its bulk, and a film stays on its other side. The stack has the same layers from both ends, so only its upper side was parted. Each half keeps the stack's plane lattice, and was shaken and relaxed by r²SCAN, with no search for reconstructions. The energies are single points with 80 k-points and 0.15 eV of smearing, extrapolated to none, each with a search for lower electronic states, which tries other magnetic orders in r²SCAN only. PBEsol and RPBE use r²SCAN's structures, scaled evenly to their own mean volume of the two leads."}, "checks_and_errors": {"resistance": "This method missed its lab check. On sharp joins of 27 pairs of elemental metals, the main method differed from the resistances measured in cold, mostly sputtered multilayers by a factor of 1.8 on average, with 16 too high, and several off by over threefold. A magnet counted by a quarter of the sum of its two spins' resistances. Without the 4 pairs that mix most in those samples the mean factor was 1.6. Where two pairs' measurements differ by over 75%, it ordered them rightly 83% of the time. Through a layer of h-BN it was many orders of magnitude under the one measurement, whose transferred sheet may not have been in clean contact. We found no usable measurement for a conducting liner, a residue or a compound's join. As a second code, SIESTA with TBtrans repeated 88 of our smaller junctions in PBEsol, on the same structures and by the same formula. Of those, 53 had a liner or residue, and 81 were drawn at random. It gave no result on 2 more. It hadn't finished 2 more. Our DFT code's whole resistance differed from SIESTA's by a median 1.9%, and by at most 17%.", "adhesion": "Works of adhesion missed our lab check, on 12 similar pairs, nearly all with Cu. Clean cells at 0 K differed from the measurements, most of which were made hot, by 99% of their size on average (10 too high).", "our_tests_of_these_stacks": "In 12 stacks, longer leads with refined k-points moved the resistance by under 4%, but by 9% through graphene. In eight, denser k-points moved the work by under 1%. Relaxing 4 Å more of each lead moved the work by up to 3%, and the resistance by up to 4% in six joins and by 5, 9 and 21% through three crystalline films. In 11 such stacks drawn at random, a search of twice the effort from another seed found a form over 0.01 J/m² lower once, by 0.08 J/m². The match matters more: Mo(001) | TiN(001) | Mo(001) had about three times the resistance and twice the adhesion with Mo[100] along TiN[110], atom for atom, as with their cube axes aligned, at 8:9 cells.", "limits": "The film has no vacancies or grain boundaries, and its atoms are at rest, so it lacks a real film's own resistivity, and its resistance needn't rise with its thickness. A real liner is often amorphous, off its formula or oxidised. A small repeat has no widely spaced misfit dislocations, and fixes the crystals' orientation and strain."}, "layers_in_r²SCAN": {"lower Cu": {"crystal": "fcc", "surface_cells": 4, "principal_strains_in_the_plane_percent": [0.2, 0.2], "strain_along_the_normal_percent": -0.1}, "Ti": {"crystal": "hcp", "surface_cells": 3, "principal_strains_in_the_plane_percent": [-0.4, -0.4], "height_from_its_lowest_atom_to_its_highest_A": 2.25, "mean_and_largest_distance_of_an_atom_from_its_crystal's_site_A": [0.08, 0.09], "least_angle_between_its_closest_rows_and_those_of_the_crystal_below_deg": 30}, "upper Cu": {"crystal": "fcc", "surface_cells": 4, "principal_strains_in_the_plane_percent": [0.2, 0.2], "strain_along_the_normal_percent": -0.1, "least_angle_between_its_closest_rows_and_those_of_the_crystal_below_deg": 30, "orientation": "the lower lead's, turned by 180° about the normal"}, "atoms_added_to_the_lower_and_the_upper_lead's_perfect_face": [0, 0]}, "resistance": {"by_method": {"r²SCAN": {"specific_resistance_fOhm_m2": 3.03, "conductance_per_fOhm_m2": 0.255, "perfect_crystal's_ballistic_conductance_per_fOhm_m2": 1.12, "percent_of_channels_reflected": 77.2, "change_in_the_resistance_on_every_other_k_point_percent": 3.8}, "PBEsol": {"specific_resistance_fOhm_m2": 2.28, "conductance_per_fOhm_m2": 0.315, "perfect_crystal's_ballistic_conductance_per_fOhm_m2": 1.12, "percent_of_channels_reflected": 71.8, "change_in_the_resistance_on_every_other_k_point_percent": -1.5}, "LAK": {"specific_resistance_fOhm_m2": 3.81, "conductance_per_fOhm_m2": 0.2127, "perfect_crystal's_ballistic_conductance_per_fOhm_m2": 1.12, "percent_of_channels_reflected": 81.0, "change_in_the_resistance_on_every_other_k_point_percent": 5.7}}, "range_across_methods_as_percent_of_their_mean": 50.3, "what_it_adds_to_a_via_of_10_by_10_nm_in_r²SCAN_ohm": 30.3}, "adhesion": {"Ti | upper Cu": {"work_of_adhesion_J_m2": {"r²SCAN": 3.3, "PBEsol": 3.6, "RPBE": 2.69}, "work_functions_of_the_parted_faces_in_r²SCAN_eV": {"lower half": 4.02, "upper half": 4.84}}}, "other_low_forms": [{"r²SCAN_energy_over_the_given_form_J_m2": 0.012, "r²SCAN_specific_resistance_fOhm_m2": 3.09}], "bonds_and_charges_in_r²SCAN": {"lower Cu | Ti": {"spacing_of_the_two_first_layers_A": 2.27, "their_ranges_of_heights_A": [0.1, 0.04], "pairs_of_the_two_materials": {"Cu-Ti": {"shortest_A": 2.49, "within_3.32_A": {"per_nm2": 54.0, "mean_A": 2.88}}}, "atoms_at_the_interface": {"lower Cu": {"Cu": {"atoms": 4}}, "Ti": {"Ti": {"atoms": 3}}}}, "Ti | upper Cu": {"spacing_of_the_two_first_layers_A": 2.27, "their_ranges_of_heights_A": [0.04, 0.1], "pairs_of_the_two_materials": {"Ti-Cu": {"shortest_A": 2.49, "within_3.32_A": {"per_nm2": 54.0, "mean_A": 2.88}}}, "atoms_at_the_interface": {"Ti": {"Ti": {"atoms": 3}}, "upper Cu": {"Cu": {"atoms": 4}}}}, "the leads' deeper relaxed planes": {"lower Cu": {"Cu": {"atoms": 8}}, "upper Cu": {"Cu": {"atoms": 8}}}}, "notes": ["r²SCAN found moments of up to 1.4 μB in the lower half, counting the slab's far faces.", "PBEsol found moments of up to 0.5 μB in the lower half, counting the slab's far faces.", "RPBE found moments of up to 1.2 μB in the lower half, counting the slab's far faces."], "structure": {"about": "The relaxed slab. Its first 8 atoms and its next 8 are perfect crystal, which the lower and the upper lead continue.", "cell_A": [[5.0661, 0.0, 0.0], [-2.533, 4.3874, 0.0], [0.0, 0.0, 37.0]], "atoms_A": [["Cu", 0.0, 2.925, 8.562], ["Cu", 1.267, 0.731, 8.562], ["Cu", 2.533, 2.925, 8.562], ["Cu", 3.8, 0.731, 8.562], ["Cu", -1.267, 3.656, 6.5], ["Cu", 0.0, 1.462, 6.5], ["Cu", 1.267, 3.656, 6.5], ["Cu", 2.533, 1.462, 6.5], ["Cu", -0.428, 2.257, 27.731], ["Cu", 0.838, 0.063, 27.731], ["Cu", 2.105, 2.257, 27.731], ["Cu", 3.371, 0.063, 27.731], ["Cu", -1.695, 2.988, 29.793], ["Cu", -0.428, 0.794, 29.793], ["Cu", 0.838, 2.988, 29.793], ["Cu", 2.105, 0.794, 29.793], ["Cu", 3.856, 0.636, 14.766], ["Cu", 2.533, 2.926, 14.834], ["Cu", 1.328, 0.825, 14.734], ["Cu", -0.109, 2.913, 14.767], ["Cu", 2.566, 1.474, 12.676], ["Cu", 1.268, 3.636, 12.684], ["Cu", 0.007, 1.464, 12.676], ["Cu", -1.274, 3.671, 12.681], ["Cu", 1.272, 2.191, 10.615], ["Cu", 2.536, 0.002, 10.621], ["Cu", -1.258, 2.198, 10.613], ["Cu", -0.001, 0.0, 10.616], ["Ti", -1.705, 4.378, 17.024], ["Ti", 3.371, 1.529, 17.058], ["Ti", 0.896, 2.952, 17.061], ["Ti", 2.498, 0.023, 19.23], ["Ti", 0.027, 1.452, 19.236], ["Ti", 2.565, 2.988, 19.269], ["Cu", 3.49, 0.074, 21.528], ["Cu", 2.047, 2.168, 21.56], ["Cu", 0.851, 0.063, 21.458], ["Cu", -0.47, 2.357, 21.524], ["Cu", 2.122, 0.776, 23.617], ["Cu", 0.847, 2.998, 23.617], ["Cu", -0.398, 0.816, 23.607], ["Cu", -1.704, 2.999, 23.612], ["Cu", 0.848, 1.53, 25.678], ["Cu", -0.426, 3.718, 25.679], ["Cu", 3.378, 1.526, 25.672], ["Cu", 2.108, 3.725, 25.677]]}, "run_times": ["r²SCAN relaxation of a bulk crystal, in our DFT code, 2 runs (1 to 2 atoms): 5 s each on 8 vCPUs (AMD EPYC).", "r²SCAN relaxation of the bulk crystals on their common plane lattice, in our DFT code (1 atoms): 19 s on 8 vCPUs (AMD EPYC).", "search for the stack's forms with the learned potentials PET-MAD-XS and PET-MAD, 4 runs (44 to 46 atoms): 224 to 319 s each on 16 vCPUs (AMD EPYC, Intel Xeon).", "r²SCAN relaxation of the stack, in our DFT code, 7 runs (44 to 46 atoms): 75 to 703 s each on 16 vCPUs (AMD EPYC, Intel Xeon, Intel Xeon 6975P-C, Intel Xeon Platinum 8259CL).", "r²SCAN single point of a strained bulk crystal, in our DFT code (1 atoms): 17 s on 8 vCPUs (AMD EPYC).", "r²SCAN single point, in our DFT code, 5 runs (20 to 46 atoms): 217 to 1,773 s each on 16 vCPUs (AMD EPYC, Intel Xeon, Intel Xeon 6975P-C).", "r²SCAN relaxation of one of the parted halves, in our DFT code, 3 runs (20 to 26 atoms): 47 to 83 s each on 16 vCPUs (AMD EPYC, Intel Xeon).", "PBEsol relaxation of a bulk crystal, in our DFT code (1 atoms): 5 s on 8 vCPUs (AMD EPYC).", "PBEsol single point, in our DFT code, 3 runs (20 to 46 atoms): 111 to 697 s each on 16 vCPUs (Intel Xeon, Intel Xeon 6975P-C).", "RPBE relaxation of a bulk crystal, in our DFT code (1 atoms): 5 s on 8 vCPUs (AMD EPYC).", "RPBE single point, in our DFT code, 3 runs (20 to 46 atoms): 83 to 542 s each on 16 vCPUs (AMD EPYC, Intel Xeon).", "r²SCAN transmission in our DFT code, 2 runs (86 atoms): 36 to 37 s each on one H100.", "PBEsol transmission in our DFT code (86 atoms): 31 s on one H100.", "LAK transmission in our DFT code (86 atoms): 46 s on one H100."]}